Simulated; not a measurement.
{"formula": "Sc4MgHf2", "space_group": "R-3m", "property": "plasma frequency and Fermi velocity", "method": {"name": "r²SCAN", "program": "The DFT code and BoltzTraP2 26.3.1", "known_error": "In our tests on 28 metals, its plasma frequencies missed the measured ones by 13% in the median and were mostly too high, most of all in the magnets Fe and FeSn, at 1.7 and 2.6 times the measured."}, "notes": ["BoltzTraP2 interpolated the bands from 1131 irreducible k-points. The sums over the Fermi surface are at 300 K, without spin–orbit coupling. The plasma frequency is Drude's, unscreened. All electrons are taken to have one mean free path λ, which isn't calculated. Correlations that make electrons heavier are left out.", "These are the figures of the magnetic order that is given, and can change much with that order.", "The remaining notes are on the crystal's structure and ground state.", "r²SCAN can give a metal moments that are too large, or that the real one lacks, and can choose the wrong order."], "caution": "The crystal's structure or ground state is in some doubt; see the notes after the results.", "values": {"plasma_frequency_eV": 2.17, "rms_fermi_velocity_1e5_m_per_s": 2.42, "resistivity_times_mean_free_path_1e-16_ohm_m2": 27.0, "lowest_plasma_frequency_eV": 0.46, "highest_plasma_frequency_eV": 2.63, "resistivity_times_mean_free_path_along_best_axis_1e-16_ohm_m2": 18.3, "resistivity_times_mean_free_path_along_worst_axis_1e-16_ohm_m2": 479}, "structure": {"cell": {"a": 3.242, "c": 54.966}, "sites": [["Sc", "6c", 0, 0, 0.0971], ["Sc", "6c", 0, 0, 0.382], ["Mg", "3a", 0, 0, 0], ["Hf", "6c", 0, 0, 0.1888]], "relaxed_in": "r²SCAN", "starting_structure": "a calculated one from the Alexandria database"}, "ground_state": {"method": "r²SCAN", "program": "dft", "energy_above_hull_meV_per_atom": 43, "magnetic_order": "antiferromagnetic", "kind_of_order_is_decided_in_this_method": false}, "notes_on_the_results": {"notes": ["The plasma frequency is 2.63 eV in the ab plane and 0.46 along c, with a root mean square of 2.17. On their own k-mesh, these sums have 0.73 states per eV and atom at the Fermi level.", "The resistivity times λ is 18.3 × 10⁻¹⁶ Ω m² in the ab plane and 479 along c, with a harmonic mean of 27.0.", "The remaining notes are on the crystal's structure and ground state.", "The magnetic order is undecided, since the lowest states are too close to rank with confidence."]}, "run_times": {"this_property": ["r²SCAN single point with band energies, 8 runs (14 atoms, 289 k-points, spin-polarised): from 35 s (bands at 24 k-points) to 2.7 min (bands at 566 k-points) on 16 vCPUs, summing to 16 min.", "BoltzTraP2, band interpolation and Boltzmann transport, 4 runs (14 atoms, 36 bands): from 5 s (24 irreducible k-points) to 22 s (1,131 irreducible k-points) on 4 vCPUs (AMD EPYC), summing to 43 s.", "Together these used 4.2 vCPU-hours."]}}